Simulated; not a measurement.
{"formula": "FePd3O6", "space_group": "Cmmm", "property": "relaxed structure and formation energy", "method": {"name": "r²SCAN+U (U = 2.5 eV on Fe)", "program": "dft", "known_error": "On oxides and halides with a U in our tests, it missed measured formation enthalpies by 0.03 eV per atom and volumes by 1% on average. Its competing phases and elements may have used any of our builds. Put on one zero, their energies agreed within 0.13 meV per atom in nine of ten, but about one magnetic run in fifty ended in another state."}, "notes": ["A learned potential took the relaxation's first steps, and DFT finished it. No distortion of lower symmetry was looked for, except any that an order of spins or orbitals brings, so the crystal may be unstable against one.", "The hull is built from a list of measured and predicted phases of these elements, in the same method. Most of those were relaxed by a learned potential and then loosely by DFT, which in a few left the potential's cell as it was.", "The energies of the metals with a U, and of O₂, F₂ and Cl₂, each have a shift that is fitted to measured formation enthalpies.", "A label such as Pd1 counts that element's sites, in the structure's order.", "The formation energy is relative to Fe's fitted energy, fcc Pd (ferromagnetic in r²SCAN, unlike the real metal; the moments lower that metal by about 10 meV per Pd atom) and O₂'s fitted energy.", "Its gap is called direct or indirect in the zone of the magnetic cell, which is twice as large as the crystal's primitive cell and folds its bands.", "In our tests on oxides, the gap in r²SCAN with a U missed measured ones by 0.5 eV on average, and was about as often too wide as too narrow.", "r²SCAN+U can choose the wrong magnetic order, or give one to a crystal that really has none."], "caution": "Some of these results are doubtful; see the notes after them.", "values": {"formation_energy_eV_per_atom": -0.852, "energy_above_hull_meV_per_atom": 23, "band_gap_eV": 0.38, "gap_is_direct": true, "least_direct_gap_eV": 0.38, "density_g_per_cm3": 7.1, "volume_Å3_per_atom": 11.02, "magnetic_order": "antiferromagnetic", "kind_of_order_is_decided_in_this_method": true, "net_moment_μB_per_formula_unit": 0.0, "dimensions_of_bonding": 3, "is_polar": false, "nearest_neighbours_Å": {"Pd–O": 1.95, "Fe–O": 2.16}, "neighbours": {"Fe": "8 O (4 at 2.16 and 4 at 2.42 Å) [distorted FeO₈ cube]", "Pd1": "4 O at 1.95 Å [PdO₄ square, angles 80 to 100°]", "Pd2": "6 O (4 at 2.00 and 2 at 2.03 Å) [PdO₆ octahedron, angles 78 to 102°]", "O1": "2 Pd at 2.03 Å and 2 Fe at 2.16 Å", "O2": "3 Pd (1 at 1.95 and 2 at 2.00 Å) and 1 Fe at 2.42 Å"}, "shortest_distances_of_other_pairs_Å": {"Fe–Fe": 3.11, "Pd–Pd": 3.11, "Fe–Pd": 3.43}, "lowest_mixture_of_other_formulas": [{"formula": "Pd2O3", "space_group": "Cmmm", "share_of_atoms": 0.75, "formation_energy_eV_per_atom": -0.599, "structure_is_from": "OQMD"}, {"formula": "Fe2O3", "space_group": "R-3c", "share_of_atoms": 0.25, "formation_energy_eV_per_atom": -1.703, "structure_is_from": "the Materials Project"}], "energy_above_that_mixture_meV_per_atom": 23}, "structure": {"cell": {"a": 7.118, "b": 9.962, "c": 3.109}, "sites": [["Fe", "2a", 0, 0, 0], ["Pd", "2b", 0.5, 0, 0], ["Pd", "4f", 0.25, 0.25, 0.5], ["O", "4j", 0, 0.1511, 0.5], ["O", "8p", 0.2094, 0.3734, 0]], "relaxed_in": "r²SCAN+U (U = 2.5 eV on Fe)", "before_relaxation": {"source": "a calculated one from the Alexandria database", "space_group": "Cmmm", "cell": {"a": 7.124, "b": 10.013, "c": 3.237}, "sites": [["Fe", "2a", 0, 0, 0], ["Pd", "2b", 0.5, 0, 0], ["Pd", "4f", 0.25, 0.25, 0.5], ["O", "4j", 0, 0.1385, 0.5], ["O", "8p", 0.2162, 0.3754, 0]]}}, "notes_on_the_results": {"notes": ["Through its 8 O, Fe shares edges with 2 Fe and 10 Pd. Through its 4 O, Pd1 shares edges with 2 Fe, and corners with 8 Pd (Pd–O–Pd 120°). Through its 6 O, Pd2 shares edges with 4 Fe and 2 Pd, and corners with 6 Pd (Pd–O–Pd 120 to 122°).", "Another structure of this formula, one from Alexandria in space group Cmmm too, with much the same sites, lies 23 meV per atom above the crystal.", "Occupations of the d shells' natural orbitals, out of 1 for each spin, with U = 2.5 eV on Fe: Fe, majority 1.00, 0.99 × 3, 0.98 and minority 0.95, 0.13, 0.06, 0.05, 0.03.", "The electrons with a U may settle in several states, and this is the lowest that a search found in this cell."]}, "run_times": {"relaxation_and_ground_state": ["The learned potential PET-OMat, first guess at the structure, which DFT may not use (10 atoms): 10 s on 4 vCPUs (AMD EPYC).", "r²SCAN+U single point, 17 runs: from 8 s (10 atoms, 168 k-points, light settings) to 24 s (10 atoms, 384 k-points, spin-polarised) on 4 vCPUs (AMD EPYC), summing to 4.3 min.", "r²SCAN+U single point, 5 runs (spin-polarised): from 10 s (20 atoms, 80 k-points, light settings) to 24 s (40 atoms, 48 k-points, light settings) on 16 vCPUs (AMD EPYC), summing to 79 s.", "r²SCAN+U search for the lowest filling of the orbitals, 2 runs (spin-polarised, light settings): 14 s (20 atoms, 16 k-points) and 18 s (10 atoms, 45 k-points) on 4 vCPUs (AMD EPYC).", "r²SCAN+U relaxation, 2 runs (spin-polarised): 12 s (10 atoms, 168 k-points, 5 steps) and 25 s (20 atoms, 180 k-points, 6 steps) on 16 vCPUs (AMD EPYC).", "r²SCAN+U single point with band energies, 2 runs (20 atoms, 180 k-points, spin-polarised): 17 s (bands at 4 k-points) and 24 s (bands at 102 k-points) on 16 vCPUs (AMD EPYC).", "Together these used 62 vCPU-minutes."]}}